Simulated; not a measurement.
{"formula": "CaNi6P4", "space_group": "P-6m2", "property": "plasma frequency and Fermi velocity", "method": {"name": "r²SCAN", "program": "The DFT code and BoltzTraP2 26.3.1", "known_error": "In our tests on 28 metals, its plasma frequencies missed the measured ones by 13% in the median and were mostly too high, most of all in the magnets Fe and FeSn, at 1.7 and 2.6 times the measured."}, "notes": ["BoltzTraP2 interpolated the bands from 140 irreducible k-points. The sums over the Fermi surface are at 300 K, without spin–orbit coupling. The plasma frequency is Drude's, unscreened. All electrons are taken to have one mean free path λ, which isn't calculated. Correlations that make electrons heavier are left out."], "structure": {"cell": {"a": 6.582, "c": 3.562}, "sites": [["Ca", "1a", 0, 0, 0], ["Ni", "3j", 0.5375, 0.4625, 0], ["Ni", "3k", 0.2037, 0.7963, 0.5], ["P", "1c", "1/3", "2/3", 0], ["P", "3k", 0.8121, 0.1879, 0.5]], "relaxed_in": "r²SCAN", "starting_structure": "a calculated one from the Alexandria database"}, "values": {"plasma_frequency_eV": 3.56, "rms_fermi_velocity_1e5_m_per_s": 3.54, "resistivity_times_mean_free_path_1e-16_ohm_m2": 14.3, "lowest_plasma_frequency_eV": 3.35, "highest_plasma_frequency_eV": 3.93, "resistivity_times_mean_free_path_along_best_axis_1e-16_ohm_m2": 11.6, "resistivity_times_mean_free_path_along_worst_axis_1e-16_ohm_m2": 16.1}, "ground_state": {"method": "r²SCAN", "program": "dft", "energy_above_hull_meV_per_atom": 75, "magnetic_order": "none"}, "notes_on_the_results": {"notes": ["The plasma frequency is 3.35 eV in the ab plane and 3.93 along c, with a root mean square of 3.56. On their own k-mesh, these sums have 0.47 states per eV and atom at the Fermi level.", "The resistivity times λ is 16.1 × 10⁻¹⁶ Ω m² in the ab plane and 11.6 along c, with a harmonic mean of 14.3."]}, "run_times": {"this_property": ["r²SCAN single point with band energies (11 atoms, 396 k-points, bands at 56 k-points): 23 s on 4 vCPUs (AMD EPYC).", "r²SCAN single point with band energies, 2 runs (11 atoms, 396 k-points): 15 s (bands at 140 k-points) and 25 s (bands at 320 k-points) on 16 vCPUs (AMD EPYC).", "BoltzTraP2, band interpolation and Boltzmann transport, 2 runs (11 atoms, 6 bands): 4 s (56 irreducible k-points) and 4 s (140 irreducible k-points) on 4 vCPUs (AMD EPYC).", "Together these used 13 vCPU-minutes."]}}